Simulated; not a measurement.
{"film": "amorphous In–Zn oxide (In:Zn = 1:1)", "defect": "an oxygen vacancy", "method": "Plane-wave PAW DFT in VASP 6.6.1, with the potentials In_d, Ga_d_GW, Zn, O and H, at 450 eV, in a periodic amorphous cell of about 72 metal atoms, made self-consistent at the one k-point (¼, ¼, ¼). Each run begins with a rough one in PBEsol, which in a charged cell gives a BRMIX warning, as it starts from neutral atoms. Every run is a single point at a structure that r²SCAN relaxed in our DFT code, in a cell that a learned potential had quenched. A defect's structure is a minimum from a search about one site. It needn't be the lowest there, nor its charge the stable one. The cell has one defect for about 100 O, and a uniform background cancels any charge. Its O are matched to the perfect film's by the least movement, which also names any vacant site, and a distance from the defect is from the nearest of that site and its H. r²SCAN and LAK are meta-GGAs, and HSE06 is a screened hybrid. A quadrupole coupling, as NMR sees it, is C_Q = eQV_zz/h, where V_zz is the largest principal value in size of the electric field gradient at the nucleus, with the atoms at rest and no spin. η is that tensor's asymmetry, from 0 to 1, and near 1 the sign of C_Q means little. Q is 2.85783 for ²H, −25.58 for ¹⁷O, 772 for ¹¹⁵In, 107 for ⁷¹Ga and 122 for ⁶⁷Zn, in mb (Pyykkö, Mol. Phys. 116, 1328, 2018), the last good to 8%. The cores are frozen, so their polarisation is left out. The atoms described are any H, any hydroxyl's O, the nearest metal to any H on metal and, where electrons are trapped, the nearby metal or pair of metals whose spheres gain most s electrons in r²SCAN. Beside an H, those must also match the metals that hold the electrons in our DFT code. If that leaves no O or no metal, the most changed one is added, which is that within 4 Å whose 1s level the defect moves most, up or down. In, Ga and Zn count as bonded to O within 2.65, 2.35 and 2.5 Å, and to H within 2.45, 2.2 and 2.25, and H to O within 1.3.", "film's_making": "The film is modelled by 7 cubic, periodic and stoichiometric cells of 162 atoms, with no surface and no hydrogen of their own. A learned potential cooled each from a melt, at 10 K/ps from 1,900 to 700 K, at no pressure. 5 more of this film's cells were dropped for beginning to crystallise. r²SCAN relaxed the cells to zero pressure, though a cube keeps a shear stress of about 1 GPa, and aged them: it put a vacancy (neutral, and +2) or a proton at each O, or a hydride beside each metal atom, relaxed, undid that and relaxed again, and kept any form that was over 0.04 eV lower with no O–O or metal–metal bond. A wider search can still find lower ones. A sputtered or ALD film isn't made so, and its structure may differ.", "known_errors": "Against PySCF's r²SCAN with all electrons in 11 small molecules, the gradients at In, Ga and Zn were on average 10 to 12% too small with the usual potentials, and 2 to 4% with semicore ones, which free the next s and p shells. With either they were about 4% too small at O, and 3% too large at H. In four cells of amorphous InGaZnO₄, semicore potentials raised In's by 10%, Ga's by 9% and Zn's by 4%. No value here is corrected for that. In five defects' cells with the usual potentials, a cutoff of 600 eV or four k-points moved an element's in r²SCAN by under 1% on average. No larger cell was tried, and no second code has repeated a film.", "lab_check": "Against seven measured couplings of Zn, Ga and O in crystalline oxides and hydroxides, r²SCAN's median miss was 20%, which misses our bar of 15%, LAK's 20% and HSE06's 18%. r²SCAN's were 20 to 26% too small at three Ga, 43% at the one Zn, and up to 17% too large at three O. With semicore potentials, which we tried afterwards, its median miss was 18%. We found none at In or H, or in a film.", "series": "Quadrupole couplings: oxygen vacancies in amorphous In–Zn oxide (In:Zn = 1:1)", "cell": {"name": "cell 5, site 97", "atoms_with_no_defect": "In36 Zn36 O90", "side_Å": 12.79, "film's_density_g/cm³": 6.32}, "charge": "0", "metals_about_the_vacant_site_in_the_perfect_film": "In2Zn2", "atoms_within_4_Å_of_the_defect_or_described_below,_by_their_numbers_in_this_cell,_xyz_in_Å": "the vacant site: 0.00 0.00 0.00; In 18: 0.77 -1.30 0.70; In 11: -0.51 1.44 1.36; Zn 47: -1.18 0.22 -1.71; Zn 44: 1.40 1.58 -1.43; O 127: -1.79 1.95 -0.33; O 130: 1.27 2.35 0.33; O 148: 2.30 -0.09 -1.72; O 122: 2.63 -0.38 1.26; O 134: -2.24 0.27 1.92; O 121: -2.24 -2.00 -0.05; O 81: 1.05 -2.70 -0.89; O 133: -0.20 1.70 -2.61; O 88: -0.58 -1.37 -2.74; O 84: 0.87 1.25 3.10; O 160: 0.01 -2.99 1.92; In 23: -2.07 -1.98 2.17; In 0: 2.66 1.67 1.87; In 19: -3.70 -0.26 -0.02; In 21: -1.06 -3.20 -1.56; O 140: -3.11 -0.01 -2.12; In 28: 1.59 -1.92 -2.87", "about_this_form": ["In r²SCAN this form's highest filled level lies 0.3 to 0.7 eV under the conduction edge. "], "nuclei": [{"nucleus": "¹⁷O of atom 127", "is": "the most changed O within 4 Å", "neighbours_(and_how_many_O_each_metal_has)": "Zn at 2.02 Å (5 O), In at 2.17 Å (5 O), In at 2.18 Å (5 O), Zn at 2.29 Å (4 O)", "from_the_defect_Å": 2.66, "in_the_perfect_film": "Zn at 1.92 Å (4 O), In at 2.10 Å (5 O), In at 2.11 Å (6 O)", "moved_from_there_Å": 0.34, "in_the_perfect_film_in_r²SCAN": {"C_Q_MHz": 3.29, "η": 0.42}, "C_Q_MHz": {"r²SCAN": -2.32, "LAK": -2.15, "HSE06": -2.34}, "η": {"r²SCAN": 0.35, "LAK": 0.38, "HSE06": 0.4}}, {"nucleus": "¹¹⁵In of atom 18", "is": "a metal with a share of the trapped electrons", "neighbours": "O at 2.13, 2.16 and 2.22 Å; nearest metal In at 3.09 Å", "from_the_defect_Å": 1.66, "in_the_perfect_film": "O at 2.06, 2.08, 2.09 and 2.09 Å; nearest metal Zn at 3.18 Å", "moved_from_there_Å": 0.45, "s_electrons_gained_in_r²SCAN": 0.15, "in_the_perfect_film_in_r²SCAN": {"C_Q_MHz": -207, "η": 0.58}, "C_Q_MHz": {"r²SCAN": -194, "LAK": -204, "HSE06": -206}, "η": {"r²SCAN": 0.89, "LAK": 0.84, "HSE06": 0.9}}], "other_atoms_within_4_Å": {"columns": "the atom (and its neighbours), its distance from the defect in Å, C_Q in MHz in the perfect film in r²SCAN, the same here in r²SCAN, LAK and HSE06, and η here in r²SCAN", "rows": ["In 11 (5 O, was 6 O) 2.05 -99 161 151 164 0.70", "Zn 47 (4 O) 2.08 -15.5 26.3 26.4 26.2 0.11", "Zn 44 (4 O, was 5 O) 2.55 22.5 18.6 18.9 18.8 0.71", "O 130 (In3Zn) 2.69 2.22 -1.69 -1.65 -1.72 0.84", "O 148 (In3Zn) 2.87 -2.12 1.70 1.67 -1.76 0.98", "O 122 (In3Zn) 2.94 -3.43 -2.56 -2.41 -2.64 0.56", "O 134 (In4) 2.96 -1.54 1.57 1.33 1.71 0.56", "O 121 (In4) 3.00 -1.93 -1.77 -1.72 -1.89 0.32", "O 81 (In3Zn) 3.03 2.86 2.37 2.20 2.49 0.06", "O 133 (In2Zn2) 3.12 2.09 1.95 1.91 1.96 0.22", "O 88 (In3Zn) 3.12 -2.04 1.50 1.38 -1.63 0.94", "O 84 (In4) 3.46 -2.39 -2.24 -2.04 -2.39 0.39", "O 160 (In4) 3.55 -3.35 -3.06 -2.84 -3.17 0.51", "In 23 (6 O) 3.60 -213 -200 -199 -212 0.80", "In 0 (6 O) 3.66 -80 27 27 29 0.81", "In 19 (6 O) 3.71 -119 -116 -114 -125 0.85", "In 21 (6 O) 3.72 167 162 161 171 0.58", "O 140 (In3Zn) 3.76 -2.15 -1.84 -1.70 -2.02 0.73", "In 28 (6 O) 3.80 172 -190 -188 -199 0.77"]}, "run_times": ["r²SCAN ground state, with core levels and field gradients, in VASP, 2 runs (161 to 162 atoms): 748 to 1,143 s each on 16 vCPUs (AMD EPYC).", "LAK ground state, with core levels and field gradients, in VASP (161 atoms): 557 s on 16 vCPUs (AMD EPYC).", "HSE06 ground state, with core levels and field gradients, in VASP (161 atoms): 1,738 s on 16 vCPUs (Intel Xeon)."]}